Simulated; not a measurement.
{"formula": "Ca3Au14Bi", "space_group": "P3m1", "property": "plasma frequency and Fermi velocity", "method": {"name": "r²SCAN", "program": "The DFT code and BoltzTraP2 26.3.1", "known_error": "In our tests on 28 metals, its plasma frequencies missed the measured ones by 13% in the median and were mostly too high, most of all in the magnets Fe and FeSn, at 1.7 and 2.6 times the measured."}, "notes": ["BoltzTraP2 interpolated the bands from 449 irreducible k-points. The sums over the Fermi surface are at 300 K, without spin–orbit coupling. The plasma frequency is Drude's, unscreened. All electrons are taken to have one mean free path λ, which isn't calculated. Correlations that make electrons heavier are left out."], "structure": {"cell": {"a": 5.535, "c": 13.747}, "sites": [["Ca", "1a", 0, 0, 0], ["Ca", "1b", "1/3", "2/3", 0.3224], ["Ca", "1c", "2/3", "1/3", 0.6468], ["Au", "1a", 0, 0, 0.2451], ["Au", "1a", 0, 0, 0.6098], ["Au", "1b", "1/3", "2/3", 0.5696], ["Au", "1b", "1/3", "2/3", 0.9485], ["Au", "1c", "2/3", "1/3", 0.2815], ["Au", "3d", 0.1673, 0.8327, 0.7748], ["Au", "3d", 0.4995, 0.5005, 0.1187], ["Au", "3d", 0.8339, 0.1661, 0.4455], ["Bi", "1c", "2/3", "1/3", 0.8998]], "relaxed_in": "r²SCAN", "starting_structure": "a calculated one from the Materials Project"}, "values": {"plasma_frequency_eV": 2.65, "rms_fermi_velocity_1e5_m_per_s": 4.44, "resistivity_times_mean_free_path_1e-16_ohm_m2": 35.8, "lowest_plasma_frequency_eV": 2.26, "highest_plasma_frequency_eV": 2.82, "resistivity_times_mean_free_path_along_best_axis_1e-16_ohm_m2": 32.7, "resistivity_times_mean_free_path_along_worst_axis_1e-16_ohm_m2": 44.4}, "ground_state": {"method": "r²SCAN", "program": "dft", "energy_above_hull_meV_per_atom": 7, "magnetic_order": "none"}, "notes_on_the_results": {"notes": ["The plasma frequency is 2.82 eV in the ab plane and 2.26 along c, with a root mean square of 2.65. On their own k-mesh, these sums have 0.28 states per eV and atom at the Fermi level.", "The resistivity times λ is 32.7 × 10⁻¹⁶ Ω m² in the ab plane and 44.4 along c, with a harmonic mean of 35.8."]}, "run_times": {"this_property": ["r²SCAN single point with band energies, 7 runs (18 atoms, 144 k-points): from 30 s (bands at 31 k-points) to 3.5 min (bands at 449 k-points) on 16 vCPUs, summing to 12 min.", "BoltzTraP2, band interpolation and Boltzmann transport, 4 runs (18 atoms, 6 bands): from 3 s (31 irreducible k-points) to 5 s (449 irreducible k-points) on 4 vCPUs (AMD EPYC), summing to 16 s.", "Together these used 3.3 vCPU-hours."]}}